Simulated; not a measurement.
{"formula": "Cs2Ac2Ti3O10", "space_group": "I4/mmm", "property": "relaxed structure and formation energy", "method": {"name": "r²SCAN", "program": "dft", "known_error": "On oxides and halides in our tests, it missed measured formation enthalpies by 0.07 eV per atom and volumes by 1% on average."}, "notes": ["A learned potential took the relaxation's first steps, and DFT finished it. No distortion of lower symmetry was looked for, except any that an order of spins or orbitals brings, so the crystal may be unstable against one.", "The values with spin–orbit coupling rest on a further run, with no atom moved. All the others leave it out.", "The hull is built from a list of measured and predicted phases of these elements, in the same method. Most of those were relaxed by a learned potential and then loosely by DFT, which in a few left the potential's cell as it was.", "In our tests the cohesive energies of 22 transition metals missed by 0.4 eV per atom on average, and a compound carries its elements' errors in proportion.", "A label such as Ti1 counts that element's sites, in the structure's order.", "The formation energy is relative to bcc Cs, fcc Ac, ω-Ti (lower in r²SCAN than its usual form) and O₂ molecules.", "Our list of phases has no other structure of this formula, so none was compared.", "Actinium has no stable isotope, so this crystal is radioactive.", "The gap in r²SCAN is typically 20 to 30% too narrow, by our tests."], "structure": {"cell": {"a": 3.961, "c": 32.375}, "sites": [["Cs", "4e", 0, 0, 0.295], ["Ac", "4e", 0, 0, 0.4337], ["Ti", "2a", 0, 0, 0], ["Ti", "4e", 0, 0, 0.1304], ["O", "4c", 0, 0.5, 0], ["O", "4e", 0, 0, 0.0592], ["O", "4e", 0, 0, 0.184], ["O", "8g", 0, 0.5, 0.1192]], "relaxed_in": "r²SCAN", "before_relaxation": {"source": "a guess, made by putting other elements into another crystal's structure, and relaxing or resizing it with learned potentials", "space_group": "I4/mmm", "cell": {"a": 3.953, "c": 32.356}, "sites": [["Cs", "4e", 0, 0, 0.2947], ["Ac", "4e", 0, 0, 0.4341], ["Ti", "2a", 0, 0, 0], ["Ti", "4e", 0, 0, 0.1299], ["O", "4c", 0, 0.5, 0], ["O", "4e", 0, 0, 0.0594], ["O", "4e", 0, 0, 0.1835], ["O", "8g", 0, 0.5, 0.1185]]}}, "values": {"formation_energy_eV_per_atom": -3.292, "energy_above_hull_meV_per_atom": 0, "cohesive_energy_eV_per_atom": 6.28, "band_gap_eV": 2.35, "gap_is_direct": false, "least_direct_gap_eV": 2.45, "density_g_per_cm3": 6.69, "volume_Å3_per_atom": 14.94, "magnetic_order": "none", "formation_energy_with_spin_orbit_eV_per_atom": -3.289, "band_gap_with_spin_orbit_eV": 2.34, "least_direct_gap_with_spin_orbit_eV": 2.35, "dimensions_of_bonding": 3, "is_polar": false, "nearest_neighbours_Å": {"Ti–O": 1.73, "Ac–O": 2.62, "Cs–O": 2.88}, "neighbours": {"Cs": "9 O (4 at 2.88, 4 at 3.41 and 1 at 3.59 Å)", "Ac": "12 O (4 at 2.62, 4 at 2.81 and 4 at 2.92 Å) [AcO₁₂ cuboctahedron]", "Ti1": "6 O (2 at 1.92 and 4 at 1.98 Å) [TiO₆ octahedron]", "Ti2": "6 O (1 at 1.73, 4 at 2.01 and 1 at 2.31 Å) [TiO₆ octahedron, uneven bonds, angles 80 to 100°]", "O1": "2 Ti at 1.98 Å (180° apart) and 4 Ac at 2.92 Å", "O2": "2 Ti at 1.92 and 2.31 Å (180° apart) and 4 Ac at 2.81 Å", "O3": "1 Ti at 1.73 Å and 5 Cs (4 at 2.88 and 1 at 3.59 Å)", "O4": "2 Ti at 2.01 Å (159° apart), 2 Ac at 2.62 Å and 2 Cs at 3.41 Å"}, "shortest_distances_of_other_pairs_Å": {"Ac–Ti": 3.49, "Cs–Ti": 3.7, "Cs–Cs": 3.96, "Ac–Ac": 3.96, "Ti–Ti": 3.96}, "lowest_mixture_of_other_formulas": [{"formula": "Ac2Ti2O7", "space_group": "Cmc2_1", "share_of_atoms": 0.647, "formation_energy_eV_per_atom": -3.639, "structure_is_by_analogy": true}, {"formula": "Cs2TiO3", "space_group": "Cmce", "share_of_atoms": 0.353, "formation_energy_eV_per_atom": -2.618, "structure_is_by_analogy": true}], "energy_above_that_mixture_meV_per_atom": -13}, "notes_on_the_results": {"notes": ["Through its 12 O, Ac shares faces with 5 Ac and 8 Ti, and corners with 8 Ac. Through its 6 O, Ti1 shares faces with 8 Ac, and corners with 6 Ti (Ti–O–Ti 180°). Through its 6 O, Ti2 shares faces with 4 Ac, and corners with 5 Ti (Ti–O–Ti 159 to 180°). That count leaves out Cs.", "The strongest bonds, judged by their lengths, form a three-dimensional network, which would be layers without the Cs–O bonds of 3.59 Å or more.", "The relaxed crystal is itself among the listed phases, one built by analogy with a form of K₂La₂Ti₃O₁₀.", "No moments survive from a start with parallel spins.", "The band gap is indirect, from the zone-boundary point k = (0.5, 0.5, 0) to Γ. The least direct gap lies at Γ. Here k is in the reciprocal axes of the conventional cell."]}, "run_times": {"relaxation_and_ground_state": ["The learned potential PET-MAD, first guess at the structure, which DFT may not use (17 atoms): 13 s on 4 vCPUs (AMD EPYC).", "r²SCAN single point, 3 runs (17 atoms): from 10 s (25 k-points) to 38 s (49 k-points, spin-polarised) on 4 vCPUs, summing to 69 s.", "r²SCAN relaxation (17 atoms, 49 k-points, 9 steps): 2.2 min on 4 vCPUs (Intel Xeon).", "r²SCAN single point with band energies, 2 runs (17 atoms, 49 k-points): 11 s (bands at 11 k-points) and 20 s (bands at 44 k-points) on 4 vCPUs (AMD EPYC).", "r²SCAN+SOC single point with band energies (17 atoms, 25 k-points, bands at 10 k-points): 32 s on 16 vCPUs (AMD EPYC).", "Together these used 25 vCPU-minutes."]}}